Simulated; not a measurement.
{"formula": "K2SmYS4", "space_group": "P2/m", "property": "relaxed structure and formation energy", "method": {"name": "r²SCAN+rVV10", "program": "our DFT code"}, "notes": ["A learned potential took the relaxation's first steps, and DFT finished it. No distortion of lower symmetry was looked for, except any that an order of spins or orbitals brings, so the crystal may be unstable against one.", "The hull is built from a list of measured and predicted phases of these elements, in the same method. Most of those were relaxed by a learned potential and then loosely by DFT, which in a few left the potential's cell as it was.", "A label such as K1 counts that element's sites, in the structure's order.", "Our list of phases has no other structure of this formula, so none was compared.", "Sm is calculated as trivalent, with its 4f electrons held in the core, so their moment and levels are left out. Its PAW file is pslibrary's, regenerated with an added f projector that was set by agreement with VASP.", "Holding 4f in the core leaves false steps in formation energy from one lanthanide to the next. The energy above the hull mostly cancels these steps. A frozen 4f shell overstates the lanthanides' contraction. In our r²SCAN tests against measured cells, insulators' volumes were typically 2% too large with Pr or Nd and 1 to 2% too small with Dy to Tm, against 0.5% too large with Y, La or Lu. Sm's empty 4f level may really lie below the conduction band, and narrow the gap.", "The gap in r²SCAN+rVV10 is usually too narrow, unless a real 4f level lies inside it."], "values": {"formation_energy_eV_per_atom": -2.189, "energy_above_hull_meV_per_atom": 2, "band_gap_eV": 2.59, "gap_is_direct": true, "least_direct_gap_eV": 2.59, "density_g_per_cm3": 3.55, "volume_Å3_per_atom": 26.07, "magnetic_order_without_4f_moments": "none", "dimensions_of_bonding": 3, "is_polar": false, "nearest_neighbours_Å": {"Y–S": 2.77, "Sm–S": 2.81, "K–S": 3.16}, "neighbours": {"K1": "6 S at 3.19 Å [KS₆ octahedron, angles 79 to 101°]", "K2": "6 S at 3.16 Å [KS₆ octahedron, angles 79 to 101°]", "Sm": "6 S at 2.81 Å [SmS₆ octahedron, angles 86 to 94°]", "Y": "6 S at 2.77 Å [YS₆ octahedron, angles 86 to 94°]", "S1": "1 Y at 2.77 Å, 2 Sm at 2.81 Å and 3 K (2 at 3.16 and 1 at 3.19 Å)", "S2": "2 Y at 2.77 Å, 1 Sm at 2.81 Å and 3 K (1 at 3.16 and 2 at 3.19 Å)"}, "lowest_mixture_of_other_formulas": [{"formula": "KSmS2", "space_group": "R-3m", "share_of_atoms": 0.5, "formation_energy_eV_per_atom": -2.176, "structure_is_from": "the Materials Project"}, {"formula": "KYS2", "space_group": "R-3m", "share_of_atoms": 0.5, "formation_energy_eV_per_atom": -2.206, "structure_is_from": "the Materials Project"}], "energy_above_that_mixture_meV_per_atom": 2}, "structure": {"cell": {"a": 7.047, "b": 4.068, "c": 7.644, "beta": 107.9}, "sites": [["K", "1a", 0, 0, 0], ["K", "1e", 0.5, 0.5, 0], ["Sm", "1f", 0, 0.5, 0.5], ["Y", "1g", 0.5, 0, 0.5], ["S", "2m", 0.2403, 0, 0.7074], ["S", "2n", 0.2692, 0.5, 0.2947]], "relaxed_in": "r²SCAN+rVV10", "before_relaxation": {"source": "a calculated one from the Alexandria database", "space_group": "P2/m", "cell": {"a": 7.101, "b": 4.1, "c": 7.751, "beta": 107.78}, "sites": [["K", "1a", 0, 0, 0], ["K", "1e", 0.5, 0.5, 0], ["Sm", "1f", 0, 0.5, 0.5], ["Y", "1g", 0.5, 0, 0.5], ["S", "2m", 0.2393, 0, 0.7047], ["S", "2n", 0.2701, 0.5, 0.2971]]}}, "notes_on_the_results": {"notes": ["Through its 6 S, Sm shares edges with 2 Sm and 4 Y. Through its 6 S, Y shares edges with 4 Sm and 2 Y. That count leaves out K.", "The formation energy is relative to bcc K, rhombohedral Sm, hcp Y (ferromagnetic in r²SCAN+rVV10, unlike the real metal; the moments lower that metal by about 40 meV per Y atom) and orthorhombic S₈.", "No moments survive from a start with parallel spins.", "The band gap is direct, at Γ. The conduction bands are as low at the zone-boundary point k = (0.5, 0.5, −0.5), to within 0.01 eV. Here k is in the reciprocal axes of the conventional cell."], "on_the_method": {"known_error": "On compounds with a large volume per atom in our tests, it missed measured formation enthalpies by 0.06 eV per atom and volumes by 1.7% on average. Its competing phases and elements may have used any of our builds. Put on one zero, their energies agreed within 0.13 meV per atom in nine of ten, but about one magnetic run in fifty ended in another state."}}, "run_times": {"relaxation_and_ground_state": ["The learned potential PET-OMat, first guess at the structure, which DFT may not use (8 atoms): 11 s on 4 vCPUs (AMD EPYC).", "Our DFT code, r²SCAN+rVV10 single point, 2 runs (8 atoms): 13 s (50 k-points, spin-polarised) and 28 s (200 k-points) on 4 vCPUs (Intel Xeon).", "Our DFT code, r²SCAN+rVV10 relaxation (8 atoms, 50 k-points, 5 steps): 13 s on 4 vCPUs (Intel Xeon).", "Our DFT code, r²SCAN+rVV10 single point with band energies (8 atoms, 50 k-points, bands at 111 k-points): 11 s on 16 vCPUs (Intel Xeon).", "Our DFT code, r²SCAN+rVV10 single point with band energies (8 atoms, 50 k-points, bands at 21 k-points): 7 s on 4 vCPUs (Intel Xeon).", "Together these used 7.7 vCPU-minutes."]}}